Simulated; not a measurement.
{"formula": "LaNiO3", "space_group": "R-3c", "property": "surface energy and work function", "of": {"face": "(1 0 -1 1)", "termination": "half a plane of LaO, with O at 0.24 Å beneath it as cut"}, "method": {"name": "r²SCAN on a slab", "program": "dft", "known_error": "In our r²SCAN tests on four faces of Fe and Ni, work functions were 0.25 to 1.0 eV too low, and Fe's mean surface energy matched measurement; other magnets' are untested."}, "notes": ["The slab was started in the crystal's magnetic order, and no other was tried at the face.", "The surface stress is rough: in our test on one face of a metal, it went from 0.8 to 1.9 N/m with the mesh and the thickness.", "The moments are sizes, for each element's outermost atoms, however deep those lie. Each is within a sphere whose radius is about 0.4 of its atom's shortest bond, so a change in that bond at the face changes the value by that alone.", "The cut leaves half of one plane on each side, and a face that ends in a whole plane can have very different values.", "The cut breaks 31.6 La–O (2.44 to 3.02 Å) and 11.8 Ni–O (1.94 Å) bonds per nm², for the two new faces together.", "In r²SCAN+U (U = 2.4 eV on Ni) the crystal is a metal. Here it's relaxed and cut without the U, since our slabs can't be started from the orbitals that it fills with one. The slab's d or f electrons may still have settled in other orbitals than the crystal's, which isn't checked directly.", "The slab's atoms weren't shaken in DFT, so any distortion that orders the orbitals at the face may have been missed. In our tests with a U on six faces whose ions have a choice of orbitals, shaking lowered two surface energies, by 12 and 23%.", "The slab is bare and stoichiometric. A learned potential (PET-OMat) chose its cut and starting positions, from which r²SCAN relaxed it. A reconstruction may have been missed, and no other thickness was tried.", "The remaining notes are on the crystal's structure and ground state.", "Without a U, r²SCAN can turn an insulating oxide or halide with moments into a metal.", "r²SCAN can give a metal moments that are too large, or that the real one lacks, and can choose the wrong order."], "caution": "The crystal's structure or ground state is in some doubt; see the notes after the results.", "values": {"surface_energy_J_per_m2": 1.64, "work_function_eV": 4.31, "tensile_surface_stress_averaged_over_directions_N_per_m": 0.3, "outer_atoms_move_out_from_slab_middle_A": {"La": -0.03, "O": -0.18}, "moment_within_spheres_of_topmost_atoms_μB": {"Ni": 0.79}, "their_moment_within_spheres_in_the_crystal_μB": {"Ni": 0.98}}, "structure": {"cell": {"a": 5.461, "c": 13.084}, "sites": [["La", "6a", 0, 0, 0.25], ["Ni", "6b", 0, 0, 0], ["O", "18e", 0.4471, 0, 0.25]], "relaxed_in": "r²SCAN", "starting_structure": "a measured one from the Crystallography Open Database", "slab": {"atoms": 60, "thickness_A": 13.3, "surface_cell": {"a": 5.46, "b": 9.27, "gamma": 90.0}}}, "ground_state": {"method": "r²SCAN", "program": "dft", "energy_above_hull_meV_per_atom": 0, "magnetic_order": "ferromagnetic"}, "notes_on_the_results": {"notes": ["The remaining notes are on the crystal's structure and ground state.", "The Ni ions lie on a symmetry axis and, by a rough count from the net moment, may have their d level partly filled, and no run started from a Jahn–Teller distortion that alternates from ion to ion. So r²SCAN could have missed a gap that needs such a distortion, or an order of the orbitals or charges."]}, "run_times": {"this_property": ["The learned potential PET-OMat, first guess at the structure, which DFT may not use (10 atoms): 8 s on 4 vCPUs (Intel Xeon).", "The learned potential PET-OMat, screening and relaxations of candidate slabs, 3 runs (at most 96 atoms): from 41 s (1 face) to 2.0 min (13 faces) on 16 vCPUs, summing to 4.0 min.", "r²SCAN relaxation in a fixed cell, 5 runs (spin-polarised, cell with vacuum): from 5.8 min (40 atoms, 35 k-points, 6 steps) to 3.0 h (60 atoms, 28 k-points, 27 steps) on 16 vCPUs, summing to 5.1 h.", "r²SCAN single point, 10 runs (spin-polarised): from 76 s (10 atoms, 1,500 k-points) to 41 min (60 atoms, 60 k-points, cell with vacuum) on 16 vCPUs, summing to 2.0 h.", "r²SCAN single point with band energies (60 atoms, 60 k-points, bands at 22 k-points, spin-polarised, cell with vacuum): 20 min on 16 vCPUs (AMD EPYC).", "Together these used 120 vCPU-hours.", "These runs were for 5 cuts of its faces together."]}}